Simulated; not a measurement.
{"formula": "RbKHg2Br6", "space_group": "R3", "property": "refractive index and optical absorption", "method": {"name": "r²SCAN+rVV10 by independent particles, moved to HSE06's gap, without excitons, local fields, phonons or spin–orbit coupling", "program": "dft", "known_error": "In our tests on 54 crystals with direct gaps over 1.2 eV, it missed the refractive index measured below the gap by 3% on average, while Abbe numbers were about a quarter too high, and absorption near the edge was often only half the measured."}, "caution": "Some of these results are doubtful; see the notes after them.", "values": {"refractive_index_at_long_wavelengths": 2.2, "electronic_permittivity": 4.85, "refractive_index_at_589_nm": 2.53, "refractive_index_at_589_nm_by_polarisation": {"across c": 2.6, "along c": 2.38}, "birefringence_at_long_wavelengths": 0.009, "birefringence_at_589_nm": 0.211, "abbe_number": null, "onset_of_direct_absorption_at_1_per_μm_eV": 1.63, "onset_above_band_gap_eV": 0.88, "onset_of_direct_absorption_at_10_per_μm_eV": 2.25, "direct_absorption_at_589_nm_per_μm": 7.9, "efficiency_of_an_ideal_solar_cell_0.5_μm_thick_by_direct_absorption_percent": 10.7}, "structure": {"cell": {"a": 7.833, "c": 18.321}, "sites": [["Rb", "3a", 0, 0, 0], ["K", "3a", 0, 0, 0.4871], ["Hg", "3a", 0, 0, 0.2486], ["Hg", "3a", 0, 0, 0.7503], ["Br", "9b", 0.0038, 0.5835, 0.504], ["Br", "9b", 0.0056, 0.4333, 0.0047]], "relaxed_in": "r²SCAN+rVV10", "starting_structure": "a calculated one from the Alexandria database"}, "ground_state": {"method": "r²SCAN+rVV10", "program": "dft", "energy_above_hull_meV_per_atom": 47, "magnetic_order": "none"}, "notes_on_the_results": {"notes": ["Every transition is moved up by 0.40 eV, which makes the least direct gap 0.76 eV, as in HSE06. That is also its band gap.", "The transition across r²SCAN+rVV10's least direct gap, at Γ, is forbidden or nearly so: its Kane energy 2|p|²/m is under 0.01 eV. The first transition at that point whose mean Kane energy is 1 eV or more lies 0.84 eV higher.", "Direct absorption that is under 1 per μm, but can still matter in a thick piece, begins at the least direct gap of 0.76 eV.", "Some polarisation reaches 1 per μm at 1.60 eV, and at 1.84 eV all of them do, a spread of 0.24 eV. By axis, it is first reached at 1.84 eV across c and 1.60 eV along c.", "Up to 8 eV, the mean ε₂, smoothed by 0.1 eV, has a peak of 4.2 at 4.0 eV.", "Light of 589 nm lies above the direct gap, so the index there is the real part of a complex one, which we haven't tested and which can change fast with the wavelength. The mean index doesn't rise from 656 nm to 486, where it is 2.57 and 2.39, so it has no Abbe number.", "Sunlight (AM1.5G) offers 57.3 mA/cm² above the band gap of 0.76 eV, of which a film 500 nm thick on a mirror, with no reflection at its front, absorbs 25.5. With only the radiative loss of a perfect absorber with that gap, a film's efficiency would be 10.7%. That is as uncertain as the absorption near the edge.", "The shift exceeds the gap that it corrects, so the strength of the absorption near the edge is uncertain. If p, d or f levels of Hg form a band edge, spin–orbit coupling mixes them, which can brighten a weak or forbidden transition, though not one that parity forbids, and can shrink the spread between polarisations.", "Where absorption is strong near so narrow a direct gap, a small error in that gap changes the index greatly, even at long wavelengths. So the index, the permittivity and any birefringence may be far off.", "Spin–orbit coupling, which is left out, narrows the least direct gap by 0.06 eV, and may move the onsets by as much.", "The onsets share the error of HSE06's gap. In our tests on 27 semiconductors to which it gave under 1 eV, HSE06 missed the measured gap by 0.2 eV on average.", "The remaining notes are on the crystal's structure and ground state.", "The crystal's relaxation moved far from the starting structure.", "In r²SCAN+rVV10, a gap as narrow as this crystal's is often half the real one, or less."]}, "run_times": {"this_property": ["HSE06 single point with band energies (10 atoms, 4×4×4 k-mesh, bands at 1 k-point): 24 s on 16 vCPUs (AMD EPYC).", "r²SCAN+rVV10 single point with independent-particle optics (10 atoms, 5×5×5 k-mesh, 107 bands, k·p interpolation between the k-points): 1.8 min on 4 vCPUs (Intel Xeon).", "r²SCAN+rVV10 single point with independent-particle optics (10 atoms, 5×5×5 k-mesh, 1 k-point for the optics, 14 empty bands): 58 s on 4 vCPUs (Intel Xeon).", "Together these used 17 vCPU-minutes."]}}